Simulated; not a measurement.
{"formula": "Eu2TcH6", "space_group": "Fm-3m", "property": "magnetic ground state among collinear orders", "method": {"name": "r²SCAN", "program": "dft", "known_error": "On compounds whose moments are Eu's in our tests, it told rightly whether a magnet has a net moment or is an antiferromagnet in 40 of 65, gave a net moment to 25 of the 51 antiferromagnets, and gave moments to all 6 that have no magnetic order. Its competing phases and elements may have used any of our builds. Put on one zero, their energies agreed within 0.13 meV per atom in nine of ten, but about one magnetic run in fifty ended in another state."}, "notes": ["The moments are spins alone, and a site's is that within a sphere whose radius is about 0.4 of its atom's shortest bond.", "The polarisation is averaged over about 0.1 eV.", "r²SCAN can make the volume of a compound of divalent Eu 5% too small.", "r²SCAN can choose the wrong magnetic order in a metal."], "caution": "Some of these results are doubtful; see the notes after them.", "values": {"magnetic_order": "ferromagnetic", "kind_of_order_is_decided_in_this_method": true, "net_moment_μB_per_formula_unit": 13.0, "magnetisation_T": 1.5, "site_moments_μB": {"Eu": 6.52, "Tc": -0.21}, "spin_polarisation_at_fermi_level_percent": 100, "whole_band_gap_of_the_insulating_spin_eV": 2.46, "list_of_orders": [{"order": "parallel spins", "energy_meV_per_magnetic_atom": 0}, {"order": "spins opposed in 1/6 of the Eu–Eu pairs at 3.70 Å", "energy_meV_per_magnetic_atom": 19.5}, {"order": "spins opposed in 2/3 of the Eu–Eu pairs at 3.70 Å", "energy_meV_per_magnetic_atom": 29}, {"order": "spins opposed in half of the Eu–Eu pairs at 3.70 Å", "energy_meV_per_magnetic_atom": 32}, {"order": "spins opposed in all of the Eu–Eu pairs at 3.70 Å", "energy_meV_per_magnetic_atom": 53}]}, "structure": {"cell": {"a": 7.401}, "sites": [["Eu", "8c", 0.25, 0.25, 0.25], ["Tc", "4a", 0, 0, 0], ["H", "24e", 0.2401, 0, 0]], "relaxed_in": "r²SCAN", "starting_structure": "a calculated one, made by putting other elements into a structure from the Materials Project or the Crystallography Open Database and relaxing it with the learned potential PET-OMat"}, "ground_state": {"method": "r²SCAN", "program": "dft", "energy_above_hull_meV_per_atom": 0}, "notes_on_the_results": {"notes": ["By their coarse meshes of k-points, the list's energies can be several meV off.", "This is the lowest state found from seven collinear starts. The list's distances and energies, per Eu, are from rougher runs with fewer k-points, on the structure relaxed from parallel spins. With the full k-points, and relaxed only where that promised a gain, the best other state of short period (spins opposed in 2/3 of the pairs at 3.70 Å) lies 29 meV per Eu higher. An order that turns over less often, as with two layers up and two down, or unevenly, as with one spin in four, lies closer to parallel spins, at +19.5 meV per Eu in the rougher runs, but isn't counted as the best other state. The list leaves out further states, from +63 up.", "It is a half-metal, with its gap in the minority spin. r²SCAN puts europium's filled 4f states too high, which often closes a gap, and then makes its magnetic order and spin polarisation unreliable. In that functional the crystal's electrons nearly fill whole bands, so the real one may well be a semiconductor."]}}